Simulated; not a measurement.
{"formula": "LuNi2O4", "space_group": "Fd-3m", "property": "magnetic ground state among collinear orders", "method": {"name": "r²SCAN", "program": "dft", "known_error": "On oxides and halides that come out as metals without a U in our tests, it told rightly whether a magnet has a net moment or is an antiferromagnet in 25 of 44, and gave moments to 32 of 38 that have no magnetic order. Its competing phases and elements may have used any of our builds. Put on one zero, their energies agreed within 0.13 meV per atom in nine of ten, but about one magnetic run in fifty ended in another state."}, "notes": ["The moments are spins alone, and a site's is that within a sphere whose radius is about 0.4 of its atom's shortest bond.", "The polarisation is averaged over about 0.1 eV.", "Without a U, r²SCAN can turn an insulating oxide or halide with moments into a metal.", "r²SCAN can give a metal moments that are too large, or that the real one lacks, and can choose the wrong order."], "caution": "Some of these results are doubtful; see the notes after them.", "structure": {"origin_choice": 2, "cell": {"a": 8.557}, "sites": [["Lu", "8a", 0.125, 0.125, 0.125], ["Ni", "16d", 0.5, 0.5, 0.5], ["O", "32e", 0.2652, 0.2652, 0.2652]], "relaxed_in": "r²SCAN", "starting_structure": "a calculated one from the Open Quantum Materials Database"}, "values": {"magnetic_order": "ferromagnetic", "kind_of_order_is_decided_in_this_method": true, "net_moment_μB_per_formula_unit": 3.0, "magnetisation_T": 0.45, "site_moments_μB": {"Ni": 1.33, "O": 0.05}, "spin_polarisation_at_fermi_level_percent": 100, "whole_band_gap_of_the_insulating_spin_eV": 2.52, "list_of_orders": [{"order": "parallel spins", "energy_meV_per_magnetic_atom": 0}, {"order": "spins opposed in 1/4 of the Ni–Ni pairs at 3.03 Å and half at 5.24 Å", "energy_meV_per_magnetic_atom": 26}, {"order": "spins opposed in 2/3 of the Ni–Ni pairs at 3.03 Å and 2/3 at 5.24 Å", "energy_meV_per_magnetic_atom": 36}, {"order": "spins opposed in 1/3 of the Ni–Ni pairs at 3.03 Å and 2/3 at 5.24 Å", "energy_meV_per_magnetic_atom": 37}]}, "ground_state": {"method": "r²SCAN", "program": "dft", "energy_above_hull_meV_per_atom": 160}, "notes_on_the_results": {"notes": ["By their coarse meshes of k-points, the list's energies can be several meV off.", "This is the lowest state found from 14 collinear starts. The list's distances and energies, per Ni, are from rougher runs with fewer k-points, on the structure relaxed from parallel spins. With the two compared states relaxed and with the full k-points, the best other state lies 16.2 meV per Ni higher. The list leaves out further states, from +68 up.", "It is a half-metal, with its gap in the minority spin."]}}